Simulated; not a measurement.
{"formula": "AgAl4", "space_group": "I4/mmm", "property": "electric field gradients and quadrupole couplings", "method": {"name": "r²SCAN", "program": "dft", "known_error": "In our tests on 74 crystals, 83 quadrupole couplings of various elements lay typically 10% from the measured ones, and within 25% four times in five, though small ones can be far off."}, "notes": ["The gradients are for atoms at rest. Vzz is the tensor's principal value of largest size. A coupling is the size of eQVzz/h, for the isotope's tabulated quadrupole moment Q (Stone, IAEA, INDC(NDS)-0833, 2021). A site's number counts its element's sites in the structure's order."], "caution": "Some of these results are doubtful; see the notes after them.", "structure": {"cell": {"a": 2.864, "c": 19.718}, "sites": [["Ag", "2a", 0, 0, 0], ["Al", "4e", 0, 0, 0.2003], ["Al", "4e", 0, 0, 0.3992]], "relaxed_in": "r²SCAN", "starting_structure": "a calculated one from the Alexandria database"}, "values": {"sites": {"Ag": {"Vzz_1e21_V_per_m2": -0.28, "asymmetry": 0.0}, "Al1": {"Vzz_1e21_V_per_m2": -0.06, "asymmetry": 0.0, "Vzz_axis": "along c", "isotope": "27Al", "quadrupole_coupling_size_MHz": 0.213, "highest_NQR_line_MHz": 0.064}, "Al2": {"Vzz_1e21_V_per_m2": -0.05, "asymmetry": 0.0, "Vzz_axis": "along c", "isotope": "27Al", "quadrupole_coupling_size_MHz": 0.164, "highest_NQR_line_MHz": 0.049}}}, "ground_state": {"method": "r²SCAN", "program": "dft", "energy_above_hull_meV_per_atom": 26, "magnetic_order": "none"}, "notes_on_the_results": {"notes": ["At Al1, a coarser mesh of k-points changes the gradient by 46%.", "At Al2, a coarser mesh of k-points changes the gradient by 71%.", "By Löwdin's projections, Al1's p orbital along the axis of Vzz holds 0.67 electrons, and the two across it 0.68 each on average; Al2's p orbital along the axis of Vzz holds 0.82 electrons, and the two across it 0.74 each on average. These counts move charge from anions to cations, so they compare only between sites with like neighbours, and to about 0.03 electron. In our tests an imbalance of under 0.2 electron followed the gradient poorly.", "At Ag, a coarser mesh of k-points may change the gradient by up to a quarter, or by 0.04 × 10²¹ V/m² where it is small.", "The remaining notes are on the crystal's structure and ground state.", "Another structure of this formula, one from Alexandria in space group R-3m, lies 16 meV per atom below the crystal."]}, "run_times": {"this_property": ["r²SCAN single point with electric field gradients, 2 runs (5 atoms): 5 s (2,304 k-points) and 8 s (5,400 k-points) on 4 vCPUs (AMD EPYC).", "r²SCAN single point (5 atoms, 1,152 k-points): 10 s on 4 vCPUs (Intel Xeon).", "Together these used 92 vCPU-seconds."]}}